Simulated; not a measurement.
{"film": "amorphous In–Mg oxide (In:Mg = 5:1)", "defect": "one added H", "series": "Added H atoms in amorphous In–Mg oxide (In:Mg = 5:1), from site to site", "method": "Plane-wave PAW DFT in our DFT code, at the one k-point (¼, ¼, ¼) and at the film's own fixed lattice. r²SCAN found the structures, with the middle of a smooth cutoff at 330 eV in the searches and then at 540 eV. HSE06, DD-PBE0 and HISS are single points at those structures, at 510 eV. DD-PBE0 has 1/ε∞ = 0.254 of exact exchange, by the film's calculated ε∞, and HISS is a double range-separated hybrid. An even number of electrons was relaxed without spin, and then tested for a lower magnetic state in r²SCAN, but in the hybrids only at saddles with a narrow gap. \"HSE06, relaxed\" is no single point, but has each structure converged again in HSE06. At each charge DFT relaxed starting structures about the site, and for a full shell that stayed there a learned potential proposed more. The lowest form at the site was taken, which needn't be the lowest in the cell. Where hops were searched, it then settled, step by step, into any lower minimum that it reaches with its electrons kept, either over less than 0.2 eV or, if that minimum is no hop away, by a way no higher than its lowest hop. Values are for the settled form unless they say otherwise. H was searched throughout one sphere, of radius 3.5 Å about an O, so its forms lie at different places. At +1 it's a hydroxyl. At −1 it was searched as H⁻ on metal, and separately as a hydroxyl beside two electrons that metals trap within 4.2 Å of the H, and a level takes the lower of those in each method unless it says otherwise. That second search mostly began by drawing two metals together as the O between them made way, or by making room for a lone pair on any Sn, Sb or Ge. It had no learned potential, hops or settling, so how fast its form arises is unknown, and charge 0 wasn't started from it. A hop moves an O or H by over 1.5 Å to another site, or changes what an H is bonded to. It keeps any trapped electrons at every minimum and saddle on its way, and in r²SCAN has a barrier back of at least 0.15 eV. Its barrier is r²SCAN's highest saddle over the start, with no zero-point energy or correction for images. Where it has several, those within 0.1 eV of that one were tested too, and some lower ones, as where its prefactor is large. Its rate adds the waiting time over any of them that lengthens the wait by a quarter or more in some method. An untested one may still be the slowest. A rate is along that one way, and counts no time in any minimum but the start. A hop's end may fall further. A single hop may be undone, so these aren't the activation energies of diffusion. Climbing-image nudged elastic bands (NEBs) ran towards the likeliest neighbouring minima. A saddle was sought at each hump, and any that converged was relaxed down both sides, until saddles, or NEBs with no hump, joined the two ends, or a few rounds had run. The lowest hops found are given, with each sort of end in turn. Rates are from harmonic transition-state theory with quantum modes and no thermal expansion, times Skodje and Truhlar's tunnelling factor for a parabolic barrier. A prefactor is one saddle's rate divided by exp(−barrier/kT), so it includes the zero-point energy, which the barrier leaves out. Every method's rate has r²SCAN's prefactor, in which any other mode within 15 cm⁻¹ of zero counts as 15. The modes are the whole cell's, at the lower cutoff. Structures and charges are r²SCAN's. A metal counts as bonded to O and to H within 2.65 and 2.45 Å for In and 2.65 and 2.45 Å for Mg. A bond to O is broken or made if it passes that by 0.15 Å on both sides. Coordinates are in Å from the O, the vacant site, the H or the middle of two H.", "film's_making": "The film is modelled by 6 cubic and periodic cells of 145 atoms, with no surface and no hydrogen of their own. They're fully oxidised (In at +3, Mg at +2), so no cation dopes them, and they have no carriers. A learned potential cooled each from a melt, at 30 K/ps from 1,900 to 700 K, at no pressure. Its cations began mixed at random, and cells so small can't show whether they would separate. 2 more of this film's cells were dropped for beginning to crystallise. r²SCAN relaxed the cells to zero pressure, though a cube keeps a shear stress, mostly of 1 to 2 GPa, and aged them: it put a vacancy (neutral, and +2) or a proton at each O, or a hydride beside each metal atom, relaxed, undid that and relaxed again, and kept forms that were over 0.04 eV lower with no O–O or metal–metal bond. A wider search can still find lower ones. A sputtered or ALD film isn't made so, and its structure may differ.", "known_errors": "A random sample of defects was repeated, across some tens of amorphous oxides of In or Sn with various other cations. At the same structures, 55 r²SCAN barriers differed in VASP by 0.04 eV (root mean square; 5% of their mean). Against the RPA at the same structures, 227 barriers differed by 14% of their mean in r²SCAN, 8% in HSE06, 7% in DD-PBE0 and 18% in HISS (root mean squares). On average r²SCAN's were 7% lower, and HISS's 7% higher. The following tests are of the same methods in amorphous In–Ga–Zn oxides, and not in this film. At 34 sites r²SCAN's search was repeated with twice the effort and another seed. Of their 50 lowest barriers, 37 stayed within 0.05 eV. The rest moved by a median of 24%, and three several-fold, mostly as the defect began in another form. At the full cutoff and with opposite finite differences, 12 hops' r²SCAN prefactors moved by 0.08 of a decade (root mean square; 20%), but the harmonic approximation itself wasn't tested. Converged again in cells eight times as large, in r²SCAN at the lower cutoff, 61 barriers moved by 0.10 eV (root mean square; 12% of their mean), and most where the defect rearranges the film widely. Nine more had saddles whose filled level lay over r²SCAN's conduction edge or within 0.3 eV of it, and at least four of those ionised. Even with their electrons kept at the defect, the nine fell by 25% on average (17% in HSE06 at those structures), and two by over 75%. ", "lab_check": "Nothing that this method gives for defects in this film has been checked against measurements. Against six measured amorphous oxides with Sn or Mg, HSE06's gaps were on average 31% too narrow, and HISS's and DD-PBE0's 12 and 15% off (root mean squares). What follows is of the same method in oxides of In, Ga and Zn alone. We found no measurement of single hops in a film, or of H⁻'s, so only H⁺'s long-range diffusion was tested. For H⁺ in crystalline In₂O₃, HSE06's diffusivity at 450 °C was 6 times the measured one, within our bar of 30 times, but its activation energy was 44% (0.21 eV) too high, which misses our bar of 25%. In amorphous InGaZnO₄, HSE06's diffusivity (a geometric mean of eight cells) was off from four measured ones by a factor of 12 (from the logarithms' root mean square), within the bar of 30, being about 12 times too low at 100 °C and 19 times too high at 400. Its activation energy was 54% (0.44 eV) over the slope through those four, which misses the bar of 25%, and the other methods' were 46 to 68% over. The search was widened after the first comparison, in which HSE06 had a factor of 14 and 61%. The four are from one study, by way of a later paper's figure, of films rich in H whose ratio we took to be 1:1:1, and don't lie on one line: deuterium's slope up to 200 °C is 0.89 eV, and H's from 300 °C is 1.29. In crystalline ZnO, where we set no bar as measured slopes disagree, HSE06's diffusivity at 300 °C was about 85 times two measured ones, which traps may lower. Models of films' anneals and transistors' drift that were built on like calculations have missed their tests against measurements.", "cell": {"atoms": "In50 Mg10 O85", "side_Å": 12.32, "film's_density_g/cm³": 6.47}, "site": "cell 5, site 78, an O that was chosen at random, apart from its cell's others", "charges": [{"charge": "+1", "start": {"hydrogen_is": "a hydroxyl", "hydrogen": [{"nearest_O_Å": 0.982, "next_O_Å": 2.03, "between_those_O_Å": 2.94, "nearest_O's_metals": "Mg at 2.07 Å (5 O), In at 2.22 Å (5 O), Mg at 2.41 Å (5 O)", "Bader_charge_e": 0.58}]}, "search": "15 relaxations at neighbouring places, 43 NEBs and 49 saddles", "hops": [{"hop": "the proton moves to another O", "saddles_on_the_way": 2, "H_moves_Å": [1.03], "film's_change": {"furthest_move": "O by 0.80 Å", "move_over_0.5_Å": "3 O", "bonds_broken": "2 In–O", "bonds_made": "2 In–O and 1 Mg–O"}, "saddle": {"its_unstable_mode_moves_most": "H", "hydrogen": [{"nearest_O_Å": 1.204, "next_O_Å": 1.3, "between_those_O_Å": 2.5, "nearest_O's_metals": "In at 2.09 Å (4 O), In at 2.25 Å (6 O), In at 2.35 Å (5 O)", "Bader_charge_e": 0.6}], "atoms_within_3.5_Å_of_the_moving_H_xyz": "H 0.00 0.00 0.00; O 0.95 0.58 0.46; O -1.01 -0.58 -0.58; Mg -1.58 1.54 -0.93; Mg -0.07 -2.42 -0.52; O -1.66 0.14 2.13; In -0.07 1.50 2.25; In 2.64 -0.64 0.35; O -0.64 2.72 0.47; In -2.82 -0.96 0.62; O -0.15 -2.60 1.67; O 1.92 -2.35 -0.64; In 1.35 2.79 -0.22; O -3.14 1.09 0.38; O -1.00 1.38 -2.98; In -0.44 -0.57 -3.40", "imaginary_wavenumber_cm⁻¹": 1003}, "end": {"hydrogen_is": "a hydroxyl", "hydrogen": [{"nearest_O_Å": 0.991, "next_O_Å": 1.96, "between_those_O_Å": 2.95, "nearest_O's_metals": "In at 2.13 Å (4 O), In at 2.32 Å (6 O), In at 2.35 Å (5 O)", "Bader_charge_e": 0.59}]}, "end_over_the_start_eV": {"r²SCAN": 0.24, "HSE06": 0.34, "DD-PBE0": 0.35, "HISS": 0.46, "HSE06, relaxed": 0.35}, "barrier_eV": {"r²SCAN": 0.41, "HSE06": 0.56, "DD-PBE0": 0.57, "HISS": 0.76, "HSE06, relaxed": 0.56}, "barrier's_range_across_methods": {"eV": 0.35, "percent_of_their_mean": 61}, "zero-point_change_eV": -0.18, "rates": {"100 °C": {"prefactor_THz": 6100.0, "log10_of_the_rate_per_second": {"r²SCAN": 10.2, "HSE06": 8.3, "DD-PBE0": 8.2, "HISS": 5.5, "HSE06, relaxed": 8.2}, "range_in_decades": 4.7, "H's_rate_over_D's": 3.2}, "250 °C": {"prefactor_THz": 1800.0, "log10_of_the_rate_per_second": {"r²SCAN": 11.3, "HSE06": 9.9, "DD-PBE0": 9.8, "HISS": 8.0, "HSE06, relaxed": 9.9}, "range_in_decades": 3.3, "H's_rate_over_D's": 2.5}, "400 °C": {"prefactor_THz": 970.0, "log10_of_the_rate_per_second": {"r²SCAN": 11.9, "HSE06": 10.8, "DD-PBE0": 10.8, "HISS": 9.3, "HSE06, relaxed": 10.8}, "range_in_decades": 2.6, "H's_rate_over_D's": 2.2}}}, {"hop": "the proton moves to another O", "saddles_on_the_way": 3, "at_the_highest": "H turns on its O", "H_moves_Å": [3.28], "film's_change": {"furthest_move": "In by 0.62 Å", "move_over_0.5_Å": "1 In", "bonds_broken": "1 In–O", "bonds_made": "2 In–O and 1 Mg–O"}, "saddle": {"its_unstable_mode_moves_most": "H", "hydrogen": [{"nearest_O_Å": 0.96, "next_O_Å": 2.63, "between_those_O_Å": 3.55, "nearest_O's_metals": "Mg at 2.00 Å (5 O), In at 2.09 Å (5 O)", "Bader_charge_e": 0.5}], "atoms_within_3.5_Å_of_the_moving_H_xyz": "H 0.00 0.00 0.00; O -0.25 -0.86 0.35; Mg -0.10 2.42 0.15; Mg 1.39 -1.96 0.60; In -1.69 -0.44 1.82; O 0.50 1.90 -1.76; O -1.58 1.62 1.36; In 1.05 0.00 -2.47; O 1.32 -1.84 -1.57; O -1.15 -0.33 -2.81; O -0.17 0.68 3.10; In -2.60 -1.21 -1.42; O 2.60 1.37 1.59; O -2.91 1.20 -1.27; O -3.19 -1.29 0.62", "imaginary_wavenumber_cm⁻¹": 189}, "end": {"hydrogen_is": "a hydroxyl", "hydrogen": [{"nearest_O_Å": 0.981, "next_O_Å": 1.99, "between_those_O_Å": 2.92, "nearest_O's_metals": "In at 2.18 Å (5 O), In at 2.28 Å (6 O), In at 2.31 Å (6 O)", "Bader_charge_e": 0.57}]}, "end_over_the_start_eV": {"r²SCAN": 0.26, "HSE06": 0.3, "DD-PBE0": 0.3, "HISS": 0.3, "HSE06, relaxed": 0.3}, "barrier_eV": {"r²SCAN": 0.53, "HSE06": 0.58, "DD-PBE0": 0.58, "HISS": 0.65}, "barrier's_range_across_methods": {"eV": 0.12, "percent_of_their_mean": 20}, "zero-point_change_eV": -0.04, "rates": {"100 °C": {"prefactor_THz": 40.0, "log10_of_the_rate_per_second": {"r²SCAN": 6.5, "HSE06": 5.7, "DD-PBE0": 5.7, "HISS": 4.9}, "range_in_decades": 1.6, "H's_rate_over_D's": 1.4}, "250 °C": {"prefactor_THz": 38.0, "log10_of_the_rate_per_second": {"r²SCAN": 8.5, "HSE06": 8.0, "DD-PBE0": 8.0, "HISS": 7.4}, "range_in_decades": 1.2, "H's_rate_over_D's": 1.3}, "400 °C": {"prefactor_THz": 38.0, "log10_of_the_rate_per_second": {"r²SCAN": 9.6, "HSE06": 9.2, "DD-PBE0": 9.2, "HISS": 8.7}, "range_in_decades": 0.9, "H's_rate_over_D's": 1.3}}, "notes": ["At the saddle, a run in relaxed HSE06 failed."]}, {"hop": "the proton moves to another O", "saddles_on_the_way": 2, "H_moves_Å": [4.94], "film's_change": {"furthest_move": "Mg by 1.16 Å", "move_over_0.5_Å": "1 Mg and 3 O", "bonds_broken": "3 In–O and 3 Mg–O", "bonds_made": "2 Mg–O"}, "saddle": {"its_unstable_mode_moves_most": "H", "hydrogen": [{"nearest_O_Å": 0.958, "next_O_Å": 2.16, "between_those_O_Å": 2.43, "nearest_O's_metals": "In at 2.05 Å (5 O), Mg at 2.07 Å (5 O), In at 2.23 Å (5 O)", "Bader_charge_e": 0.55}], "atoms_within_3.5_Å_of_the_moving_H_xyz": "H 0.00 0.00 0.00; O 0.06 0.94 -0.15; O 1.57 -0.05 1.48; In 0.27 -2.37 -0.12; O 1.59 -1.29 -1.25; Mg 1.70 1.04 -1.43; In 0.28 1.52 1.99; In -1.28 1.73 -1.48; O -2.81 0.43 -0.15; O -1.54 -2.38 -1.10; O 0.06 -2.34 1.97; O -1.14 0.28 -2.94; O -1.24 0.57 2.95; O 0.49 2.75 -2.04", "imaginary_wavenumber_cm⁻¹": 190}, "end": {"hydrogen_is": "a hydroxyl", "hydrogen": [{"nearest_O_Å": 1.019, "next_O_Å": 1.48, "between_those_O_Å": 2.5, "nearest_O's_metals": "Mg at 2.11 Å (5 O), In at 2.17 Å (5 O), In at 2.35 Å (6 O)", "Bader_charge_e": 0.62}]}, "end_over_the_start_eV": {"r²SCAN": -0.09, "HSE06": -0.2, "DD-PBE0": -0.2, "HISS": -0.27, "HSE06, relaxed": -0.21}, "barrier_eV": {"r²SCAN": 1.04, "HSE06": 1.05, "DD-PBE0": 1.05, "HISS": 1.08, "HSE06, relaxed": 1.06}, "barrier's_range_across_methods": {"eV": 0.03, "percent_of_their_mean": 3}, "zero-point_change_eV": -0.04, "rates": {"100 °C": {"prefactor_THz": 57.0, "log10_of_the_rate_per_second": {"r²SCAN": -0.3, "HSE06": -0.4, "DD-PBE0": -0.4, "HISS": -0.8, "HSE06, relaxed": -0.5}, "range_in_decades": 0.5, "H's_rate_over_D's": 1.3}, "250 °C": {"prefactor_THz": 55.0, "log10_of_the_rate_per_second": {"r²SCAN": 3.7, "HSE06": 3.6, "DD-PBE0": 3.6, "HISS": 3.3, "HSE06, relaxed": 3.5}, "range_in_decades": 0.3, "H's_rate_over_D's": 1.2}, "400 °C": {"prefactor_THz": 55.0, "log10_of_the_rate_per_second": {"r²SCAN": 5.9, "HSE06": 5.9, "DD-PBE0": 5.9, "HISS": 5.7, "HSE06, relaxed": 5.8}, "range_in_decades": 0.3, "H's_rate_over_D's": 1.2}}}]}, {"charge": "−1", "start": {"hydrogen_is": "H on metal", "hydrogen": [{"nearest_O_Å": 2.487, "its_metals": "In at 1.83 Å (4 O), In at 2.13 Å (5 O)", "Bader_charge_e": -0.44}]}, "search": "22 relaxations at neighbouring places, 12 NEBs and 16 saddles", "ionising": "It can give electrons to the conduction band, as it becomes a hydroxyl. In r²SCAN the lowest such way found has its top 0.76 eV over the start. That is only an upper bound, and has no rate, since the band lies well over its true edge at this k-point.", "hops": [{"hop": "H moves among the metals", "saddles_on_the_way": 1, "H_moves_Å": [2.3], "film's_change": {"furthest_move": "O by 1.59 Å", "move_over_0.5_Å": "3 O", "bonds_broken": "2 In–O and 1 Mg–O", "bonds_made": "2 In–O"}, "saddle": {"its_unstable_mode_moves_most": "H", "hydrogen": [{"nearest_O_Å": 2.359, "its_metals": "In at 1.77 Å (5 O)", "Bader_charge_e": -0.39}], "atoms_within_3.5_Å_of_the_moving_H_xyz": "H 0.00 0.00 0.00; In -1.56 0.57 -0.61; O -0.85 -2.18 -0.30; O 1.29 1.60 1.19; O 2.34 -0.25 -0.76; In 1.05 -1.88 -1.29; O -0.14 1.48 -2.15; O -2.14 0.47 1.55; Mg 2.36 -0.10 1.37; In -0.37 1.23 2.46; In 1.97 1.65 -1.44; O 1.87 -2.08 1.54; O -2.17 -0.71 -2.29; In -0.17 -3.14 1.38; O -1.88 2.91 -0.44", "imaginary_wavenumber_cm⁻¹": 41}, "end": {"hydrogen_is": "H on metal", "hydrogen": [{"nearest_O_Å": 2.369, "its_metals": "In at 1.74 Å (5 O), Mg at 1.96 Å (5 O)", "Bader_charge_e": -0.45}]}, "end_over_the_start_eV": {"r²SCAN": 0.23, "HSE06": 0.24, "DD-PBE0": 0.24, "HISS": 0.28, "HSE06, relaxed": 0.25}, "barrier_eV": {"r²SCAN": 0.71, "HSE06": 0.69, "DD-PBE0": 0.69, "HISS": 0.74}, "barrier's_range_across_methods": {"eV": 0.05, "percent_of_their_mean": 8}, "zero-point_change_eV": 0.0, "rates": {"100 °C": {"prefactor_THz": 5.0, "log10_of_the_rate_per_second": {"r²SCAN": 3.0, "HSE06": 3.4, "DD-PBE0": 3.4, "HISS": 2.7}, "range_in_decades": 0.7, "H's_rate_over_D's": 1.0}, "250 °C": {"prefactor_THz": 5.3, "log10_of_the_rate_per_second": {"r²SCAN": 5.8, "HSE06": 6.1, "DD-PBE0": 6.1, "HISS": 5.6}, "range_in_decades": 0.5, "H's_rate_over_D's": 1.0}, "400 °C": {"prefactor_THz": 5.4, "log10_of_the_rate_per_second": {"r²SCAN": 7.4, "HSE06": 7.6, "DD-PBE0": 7.6, "HISS": 7.2}, "range_in_decades": 0.4, "H's_rate_over_D's": 1.0}}, "notes": ["At the saddle, a run in relaxed HSE06 failed."]}, {"hop": "H moves among the metals", "saddles_on_the_way": 1, "H_moves_Å": [2.65], "film's_change": {"furthest_move": "O by 2.08 Å", "move_over_0.5_Å": "6 O", "bonds_broken": "7 In–O and 1 Mg–O", "bonds_made": "8 In–O"}, "saddle": {"its_unstable_mode_moves_most": "H", "hydrogen": [{"nearest_O_Å": 2.135, "its_metals": "In at 1.71 Å (4 O)", "Bader_charge_e": -0.37}], "atoms_within_3.5_Å_of_the_moving_H_xyz": "H 0.00 0.00 0.00; In 0.71 -1.34 0.80; O -0.72 2.01 -0.13; O 0.11 -0.48 -2.26; O 2.10 0.36 1.27; In -1.40 0.85 -1.91; In -2.04 1.00 1.23; In 1.44 2.12 0.44; O -1.44 -1.32 1.75; O -2.64 -0.17 -0.46; O -0.33 -2.97 -0.23; In 2.12 -0.08 -2.18; O 2.03 2.04 -1.69; In -2.49 -2.30 0.01; In -0.24 -2.50 -2.41", "imaginary_wavenumber_cm⁻¹": 169}, "end": {"hydrogen_is": "H on metal", "hydrogen": [{"nearest_O_Å": 2.255, "its_metals": "In at 1.78 Å (4 O), In at 1.91 Å (5 O)", "Bader_charge_e": -0.46}]}, "end_over_the_start_eV": {"r²SCAN": 1.0, "HSE06": 0.88, "DD-PBE0": 0.88, "HISS": 0.8, "HSE06, relaxed": 0.87}, "barrier_eV": {"r²SCAN": 1.46, "HSE06": 1.39, "DD-PBE0": 1.39, "HISS": 1.41, "HSE06, relaxed": 1.38}, "barrier's_range_across_methods": {"eV": 0.08, "percent_of_their_mean": 5}, "zero-point_change_eV": 0.01, "rates": {"100 °C": {"prefactor_THz": 44.0, "log10_of_the_rate_per_second": {"r²SCAN": -6.1, "HSE06": -5.1, "DD-PBE0": -5.2, "HISS": -5.4, "HSE06, relaxed": -5.1}, "range_in_decades": 1.0, "H's_rate_over_D's": 0.9}, "250 °C": {"prefactor_THz": 55.0, "log10_of_the_rate_per_second": {"r²SCAN": -0.3, "HSE06": 0.4, "DD-PBE0": 0.3, "HISS": 0.1, "HSE06, relaxed": 0.4}, "range_in_decades": 0.7, "H's_rate_over_D's": 0.9}, "400 °C": {"prefactor_THz": 62.0, "log10_of_the_rate_per_second": {"r²SCAN": 2.9, "HSE06": 3.4, "DD-PBE0": 3.4, "HISS": 3.2, "HSE06, relaxed": 3.4}, "range_in_decades": 0.6, "H's_rate_over_D's": 1.0}}}]}], "note_on_the_runs": "A run of rough relaxations has up to four, with the time of all and the steps of the longest.", "run_times": ["rough r²SCAN relaxations of a search, in our DFT code, 10 runs (146 atoms): 134 to 1,927 s each on 4 vCPUs (AMD EPYC, Intel Xeon).", "rough r²SCAN bands, with their saddles and descents, in our DFT code, 55 runs (146 atoms): 132 to 4,890 s each on 4 vCPUs (AMD EPYC, Intel Xeon).", "r²SCAN saddle search and single point, in our DFT code, 6 runs (146 atoms): 155 to 483 s each on 8 vCPUs (AMD EPYC, Intel Xeon).", "single points in HSE06, DD-PBE0, HISS, with the search for lower states, in our DFT code, 8 runs (146 atoms): 489 to 1,855 s each on 16 vCPUs (AMD EPYC, Intel Xeon).", "HSE06 saddle search and single point, in our DFT code, 2 runs (146 atoms): 425 to 614 s each on 16 vCPUs (AMD EPYC, Intel Xeon).", "r²SCAN relaxation and single point, in our DFT code, 5 runs (146 atoms): 218 to 704 s each on 8 vCPUs (AMD EPYC, Intel Xeon).", "single points in HSE06, DD-PBE0, HISS, with the search for lower states, in our DFT code, 2 runs (146 atoms): 50 to 51 s each on one H100.", "HSE06 relaxation and single point, in our DFT code, 4 runs (146 atoms): 331 to 589 s each on 16 vCPUs (AMD EPYC, Intel Xeon).", "the whole cell's rough r²SCAN force constants, by finite differences, in our DFT code, 9 runs (146 atoms): 141 to 175 s each on one H100.", "HSE06 relaxation and single point, in our DFT code (146 atoms): 23 s on one H100.", "HSE06 saddle search and single point, in our DFT code (146 atoms): 27 s on one H100.", "single points in r²SCAN, HSE06, DD-PBE0, HISS, with the search for lower states, in our DFT code, 4 runs (146 atoms): 41 to 60 s each on one H100."]}